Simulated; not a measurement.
{"formula": "Rb2S2", "space_group": "P-62m", "property": "electric field gradients and quadrupole couplings", "method": {"name": "r²SCAN+rVV10", "program": "dft", "known_error": "In our tests on 74 crystals, 83 quadrupole couplings of various elements lay typically 10% from the measured ones, and within 25% four times in five, though small ones can be far off."}, "notes": ["The gradients are for atoms at rest. Vzz is the tensor's principal value of largest size. A coupling is the size of eQVzz/h, for the isotope's tabulated quadrupole moment Q (Stone, IAEA, INDC(NDS)-0833, 2021). A site's number counts its element's sites in the structure's order.", "The remaining notes are on the crystal's structure and ground state.", "The gap in r²SCAN+rVV10 is typically 20 to 30% too narrow, by our tests."], "structure": {"cell": {"a": 8.855, "c": 5.981}, "sites": [["Rb", "3f", 0.3054, 0, 0], ["Rb", "3g", 0.6408, 0, 0.5], ["S", "2e", 0, 0, 0.3228], ["S", "4h", "1/3", "2/3", 0.1786]], "relaxed_in": "r²SCAN+rVV10", "starting_structure": "a calculated one from the Materials Project"}, "values": {"sites": {"Rb1": {"Vzz_1e21_V_per_m2": 0.86, "asymmetry": 0.5, "Vzz_axis": "along c", "isotope": "87Rb", "quadrupole_coupling_size_MHz": 2.78, "highest_NQR_line_MHz": 1.45}, "Rb2": {"Vzz_1e21_V_per_m2": 0.31, "asymmetry": 0.17, "Vzz_axis": "at right angles to c", "isotope": "87Rb", "quadrupole_coupling_size_MHz": 0.991, "highest_NQR_line_MHz": 0.498}, "S1": {"Vzz_1e21_V_per_m2": 27.8, "asymmetry": 0.0, "isotope": "33S", "quadrupole_coupling_size_MHz": 46.7, "highest_NQR_line_MHz": 23.4}, "S2": {"Vzz_1e21_V_per_m2": 28.3, "asymmetry": 0.0, "isotope": "33S", "quadrupole_coupling_size_MHz": 47.5, "highest_NQR_line_MHz": 23.7}}}, "ground_state": {"method": "r²SCAN+rVV10", "program": "dft", "energy_above_hull_meV_per_atom": 0, "magnetic_order": "none"}, "run_times": {"this_property": ["r²SCAN+rVV10 single point with electric field gradients (12 atoms, 175 k-points): 11 s on 4 vCPUs (AMD EPYC)."]}}